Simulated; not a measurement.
{"formula": "CsK2CuF6", "space_group": "P2_1/c", "property": "electric field gradients and quadrupole couplings", "method": {"name": "r²SCAN", "program": "dft", "known_error": "In our tests on 74 crystals, none a known magnet or with a U, 83 quadrupole couplings lay typically 10% from the measured ones, but small ones can be far off, and in four salts with nearly degenerate d orbitals Fe's Mössbauer splittings were mostly 1.6 to 3 times too large."}, "notes": ["The gradients are for atoms at rest. Vzz is the tensor's principal value of largest size. A coupling is the size of eQVzz/h, for the isotope's tabulated quadrupole moment Q (Stone, IAEA, INDC(NDS)-0833, 2021). A site's number counts its element's sites in the structure's order.", "The gradients are those of the magnetic state, whose order, uneven filling of the orbitals or slight distortion can give a site a gradient or an asymmetry that the structure's symmetry forbids. Where it makes a site's atoms differ, the largest is given. An NQR line leaves out the hyperfine field of that order, which would split it.", "The remaining notes are on the crystal's structure and ground state.", "r²SCAN can choose the wrong magnetic order, or give one to a crystal that really has none."], "caution": "Some of these results are doubtful; see the notes after them.", "values": {"sites": {"Cs": {"Vzz_1e21_V_per_m2": -11.5, "asymmetry": 0.96, "isotope": "133Cs", "quadrupole_coupling_size_MHz": 0.958, "highest_NQR_line_MHz": 0.185}, "K": {"Vzz_1e21_V_per_m2": 2.14, "asymmetry": 0.59, "isotope": "39K", "quadrupole_coupling_size_MHz": 3.12, "highest_NQR_line_MHz": 1.65}, "Cu": {"Vzz_1e21_V_per_m2": 0.6, "asymmetry": 0.89, "Vzz_axis": "towards a neighbouring F", "isotope": "63Cu", "quadrupole_coupling_size_MHz": 3.17, "highest_NQR_line_MHz": 1.78}, "F1": {"Vzz_1e21_V_per_m2": 11.9, "asymmetry": 0.06}, "F2": {"Vzz_1e21_V_per_m2": 12.1, "asymmetry": 0.04}, "F3": {"Vzz_1e21_V_per_m2": 12.1, "asymmetry": 0.02}}}, "structure": {"cell": {"a": 6.165, "b": 6.739, "c": 10.456, "beta": 124.89}, "sites": [["Cs", "2a", 0, 0, 0], ["K", "4e", 0.2211, 0.0216, 0.7283], ["Cu", "2d", 0.5, 0, 0.5], ["F", "4e", 0.2295, 0.1519, 0.486], ["F", "4e", 0.2403, 0.6959, 0.87], ["F", "4e", 0.4437, 0.1318, 0.3224]], "relaxed_in": "r²SCAN", "starting_structure": "a calculated one from the Alexandria database"}, "ground_state": {"method": "r²SCAN", "program": "dft", "energy_above_hull_meV_per_atom": 48, "magnetic_order": "antiferromagnetic"}, "notes_on_the_results": {"notes": ["By Löwdin's projections, Cu's d orbitals hold 8.78 electrons, and dxy + dx²−y² − (dxz + dyz)/2 − dz² is 0.00, with z along the axis of Vzz. These counts move charge from anions to cations, so they compare only between sites with like neighbours, and to about 0.03 electron. A positive imbalance makes Vzz more positive, but uneven p orbitals, which aren't counted, often outweigh it.", "Where the asymmetry is near 1, Vzz's sign and axis say little.", "The remaining notes are on the crystal's structure and ground state.", "Without a U, the gap in r²SCAN of a compound with moments on an open d shell can be several times too narrow."]}, "run_times": {"this_property": ["r²SCAN single point with electric field gradients (40 atoms, 54 k-points, spin-polarised): 89 s on 16 vCPUs (Intel Xeon).", "r²SCAN single point (40 atoms, 54 k-points, spin-polarised): 2.4 min on 16 vCPUs (Intel Xeon).", "Together these used 62 vCPU-minutes."]}}